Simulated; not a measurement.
{"formula": "Ca2Pd6BiSb", "space_group": "C2/m", "property": "relaxed structure and formation energy", "method": {"name": "r²SCAN", "program": "our DFT code", "known_error": "On compounds other than oxides and halides in our tests, it missed measured formation enthalpies by 0.06 eV per atom and volumes by 1.6% on average. Its competing phases and elements may have used any of our builds. Put on one zero, their energies agreed within 0.13 meV per atom in nine of ten, but about one magnetic run in fifty ended in another state."}, "notes": ["A learned potential took the relaxation's first steps, and DFT finished it. No distortion of lower symmetry was looked for, except any that an order of spins or orbitals brings, so the crystal may be unstable against one.", "The values with spin–orbit coupling rest on a further run, with no atom moved. All the others leave it out. In our tests on six compounds, our DFT code and VASP differed by 0.01 eV per atom on average in the coupling's effect on the formation energy.", "The hull is built from a list of measured and predicted phases of these elements, in the same method. Most of those were relaxed by a learned potential and then loosely by DFT, which in a few left the potential's cell as it was.", "In our tests the cohesive energies of 22 transition metals missed by 0.4 eV per atom on average, and a compound carries its elements' errors in proportion.", "Without spin–orbit coupling, which lowers free atoms of Tl, Pb, Bi and Po, the cohesive energy is too high.", "The states at the Fermi level are averaged over about 0.1 eV.", "A label such as Pd1 counts that element's sites, in the structure's order.", "Our list of phases has no other structure of this formula, so none was compared."], "values": {"formation_energy_eV_per_atom": -0.564, "energy_above_hull_meV_per_atom": 88, "cohesive_energy_eV_per_atom": 3.92, "band_gap_eV": 0.0, "states_at_fermi_level_per_eV_per_atom": 0.27, "unenhanced_sommerfeld_coefficient_mJ_per_K2_per_mol_of_atoms": 0.64, "density_g_per_cm3": 8.65, "volume_Å3_per_atom": 20.14, "magnetic_order": "none", "formation_energy_with_spin_orbit_eV_per_atom": -0.548, "band_gap_with_spin_orbit_eV": 0.0, "states_at_fermi_level_with_spin_orbit_per_eV_per_atom": 0.28, "dimensions_of_bonding": 3, "is_polar": false, "nearest_neighbours_Å": {"Pd–Sb": 2.61, "Pd–Bi": 2.69, "Ca–Pd": 2.87}, "neighbours": {"Ca": "7 Pd at 2.87 to 3.30 Å, 2 Sb at 3.40 Å and 2 Bi at 3.41 Å", "Pd1": "1 Sb at 2.61 Å, 1 Bi at 2.69 Å, 6 Pd (2 at 2.86, 2 at 2.90 and 2 at 2.96 Å) and 3 Ca (1 at 2.87 and 2 at 3.30 Å)", "Pd2": "1 Sb at 2.68 Å, 5 Pd at 2.75 to 3.00 Å, 1 Bi at 2.77 Å and 2 Ca at 2.97 and 3.10 Å", "Bi": "6 Pd (2 at 2.69 and 4 at 2.77 Å) and 4 Ca at 3.41 Å", "Sb": "6 Pd (2 at 2.61 and 4 at 2.68 Å) and 4 Ca at 3.40 Å"}, "shortest_distances_of_other_pairs_Å": {"Ca–Ca": 3.95, "Bi–Sb": 3.97}, "lowest_mixture_of_other_formulas": [{"formula": "Ca2Pd9Sb3", "space_group": "Cmcm", "share_of_atoms": 0.467, "formation_energy_eV_per_atom": -0.666, "structure_is_by_analogy": true}, {"formula": "Ca2Pd9Bi3", "space_group": "Cmcm", "share_of_atoms": 0.233, "formation_energy_eV_per_atom": -0.474, "structure_is_by_analogy": true}, {"formula": "CaPd2", "space_group": "Fd-3m", "share_of_atoms": 0.15, "formation_energy_eV_per_atom": -0.716, "structure_is_from": "the Materials Project"}, {"formula": "CaPdBi", "space_group": "Pnma", "share_of_atoms": 0.15, "formation_energy_eV_per_atom": -0.82, "structure_is_from": "the Materials Project"}], "energy_above_that_mixture_meV_per_atom": 88}, "structure": {"cell": {"a": 12.007, "b": 5.533, "c": 7.934, "beta": 130.17}, "sites": [["Ca", "4i", 0.4954, 0, 0.2464], ["Pd", "4i", 0.1919, 0, 0.4442], ["Pd", "8j", 0.2439, 0.2487, 0.8051], ["Bi", "2a", 0, 0, 0], ["Sb", "2c", 0, 0, 0.5]], "relaxed_in": "r²SCAN", "before_relaxation": {"source": "a calculated one from the Alexandria database", "space_group": "C2/m", "cell": {"a": 12.062, "b": 5.601, "c": 7.965, "beta": 129.96}, "sites": [["Ca", "4i", 0.4961, 0, 0.2465], ["Pd", "4i", 0.1925, 0, 0.4445], ["Pd", "8j", 0.2433, 0.2485, 0.8055], ["Bi", "2a", 0, 0, 0], ["Sb", "2c", 0, 0, 0.5]]}}, "notes_on_the_results": {"notes": ["The formation energy is relative to fcc Ca, fcc Pd (ferromagnetic in r²SCAN, unlike the real metal; the moments lower that metal by about 10 meV per Pd atom), rhombohedral Bi and rhombohedral Sb.", "No lower state came from starting with parallel spins.", "Its electrons could fill whole bands, but these overlap the next by at least 0.87 eV."]}, "run_times": {"relaxation_and_ground_state": ["The learned potential PET-MAD, first guess at the structure, which DFT may not use (10 atoms): 12 s on 4 vCPUs (Intel Xeon).", "Our DFT code, r²SCAN single point, 2 runs (10 atoms): 21 s (180 k-points, light settings) and 27 s (45 k-points, spin-polarised) on 4 vCPUs (Intel Xeon).", "Our DFT code, r²SCAN single point, 3 runs (10 atoms): from 7 s (480 k-points) to 10 s (180 k-points, spin-polarised, light settings) on 16 vCPUs (AMD EPYC), summing to 25 s.", "Our DFT code, r²SCAN relaxation (10 atoms, 180 k-points, 5 steps): 10 s on 16 vCPUs (AMD EPYC).", "Our DFT code, r²SCAN single point with band energies (10 atoms, 245 k-points, bands at 300 k-points): 12 s on 16 vCPUs (AMD EPYC).", "Our DFT code, r²SCAN single point with density of states (10 atoms, 108 k-points, 864-point k-mesh for the density of states): 24 s on 16 vCPUs (Intel Xeon).", "Our DFT code, r²SCAN+SOC single point with density of states (10 atoms, 108 k-points, 864-point k-mesh for the density of states): 51 s on 16 vCPUs (AMD EPYC).", "Together these used 37 vCPU-minutes."]}}